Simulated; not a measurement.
{"formula": "VMoP", "space_group": "Pnma", "property": "optical response and colour of a metal", "method": {"name": "r²SCAN", "program": "dft", "known_error": "In our tests on 21 metals, its reflectance near 633 nm missed the measured one by 4 percentage points in the median, but by 19 to 28 in copper, TiN and AuAl₂, and in an earlier test by 38 in VN."}, "notes": ["The spectrum is that of independent particles, without local fields or spin–orbit coupling. The free electrons' damping isn't calculated, but taken as 0.1 eV. The transitions between bands are smeared by 0.1 eV, and their lifetimes, which would smooth peaks and dips, are left out.", "A reflectance is a flat surface's at normal incidence, and the colour is that of its mirror reflection in daylight. They and ε are means over polarisations. The film is free-standing and has that mean ε, and the sunlight is AM1.5G. The sphere is far smaller than the wavelength, and a value for a range is a mean over photon energy.", "The lowest plasmon is taken as the first energy at which ε₁ rises through zero with an ε₂ under 2, or under 5 if that zero is sharp. The strongest peak of energy loss can lie far higher. Over 8 eV ε₁ often grazes zero, so the plasmon can be many eV wide, and another zero could have counted. Its energy hasn't been tested against measurement."], "structure": {"cell": {"a": 6.511, "b": 3.247, "c": 7.488}, "sites": [["V", "4c", 0.1366, 0.25, 0.0582], ["Mo", "4c", 0.028, 0.25, 0.6557], ["P", "4c", 0.2644, 0.25, 0.3544]], "relaxed_in": "r²SCAN", "starting_structure": "a calculated one from the Alexandria database"}, "values": {"unscreened_plasma_energy_of_free_electrons_eV": 3.78, "least_unscreened_plasma_energy_over_polarisations_eV": 3.22, "polarisation_of_plasmon_and_onset": "along b", "lowest_plasmon_eV": 22.62, "interband_onset_eV": null, "reflectance_percent": {"450 nm": 57, "550 nm": 62, "633 nm": 64, "650 nm": 64}, "permittivity_at_633_nm": {"ε1": -5.6, "ε2": 32}, "interband_ε2": {"0.5 eV": 106, "0.75 eV": 68, "1 eV": 59, "1.25 eV": 45, "1.5 eV": 35, "2 eV": 30, "3 eV": 18, "5 eV": 8.3}, "plasmonic_quality_−ε1/ε2_at_633_nm": 0.18, "colour_CIELAB": {"L*": 83, "a*": 1, "b*": 4, "C*": 4}, "sunlight_absorbed_by_an_opaque_piece_percent": 35, "daylight_through_a_10_nm_film_percent": 16, "width_of_hyperbolic_range_eV": 0.0, "absorption_of_a_small_sphere_in_water_um2_per_um3": {"400 to 700 nm": 12, "700 to 1350 nm": 3.4}, "mean_interband_ε2_from_800_to_2500_nm": 59}, "ground_state": {"method": "r²SCAN", "program": "dft", "energy_above_hull_meV_per_atom": 32, "magnetic_order": "none"}, "notes_on_the_results": {"notes": ["The free electrons' plasma energy is 3.78 eV (3.4 along a, 4.5 along b and 3.2 along c). The plasmon is given for light polarised along b, where the crystal conducts best. That polarisation's ε₁ first rises through zero at 5.70 eV, but with an ε₂ of 6.3 that is too damped to count as a plasmon. The lowest zero that is sharp, or has little loss, is the plasmon at 22.62 eV.", "Up to 8 eV, the mean ε₂ of the transitions between bands has a local peak of 11 at 6.4 eV. For light polarised along b, the ε₂ of the transitions between bands is already over 1 at 0.3 eV, the lowest energy that is looked at, so no onset is given. A clear window, in which it stays under 1 just above the plasmon, is looked for only where the plasmon lies under 5 eV.", "At 633 nm, depending on the polarisation, it reflects 62% along a, 65% along b and 66% along c, a contrast of 4 points.", "The absorption of a small sphere of it in water has no strong, clear peak between 0.5 and 5 eV, but rises to 61 μm² per μm³ by 5 eV. The sphere's plasmon needs ε₁ near −3.5 and a small ε₂.", "From 5.14 eV to 5.69 eV, ε₁ is negative for one polarisation and positive for another, and that is the widest of several such stretches. But to count as hyperbolic it has to be larger in size than ε₂ in both, and no such range is 0.05 eV wide. Within that stretch it comes nearest at 5.33 eV, where ε is 0.44 + 8.8i along a, −1.6 + 7.7i along b and 1.2 + 5.7i along c."]}, "run_times": {"this_property": ["r²SCAN single point with independent-particle optics (12 atoms, 396 k-points, 198-point k-mesh for the optics, 158 bands, k·p interpolation between the k-points): 1.8 min on 4 vCPUs (AMD EPYC)."]}}